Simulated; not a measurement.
{"material": "amorphous SiO₂/largely crystalline HfO₂ with an oxide layer of 75% V and 25% Sr", "family": "dipole layers between amorphous silica and largely crystalline hafnia", "design": {"dopant": "V", "codopant": "Sr", "share": 25}, "added_cations_1e14_per_cm2": {"Sr": 1.81, "V": 5.44}, "method": "Learned potentials made this structure. NEP89 quenched the two films, and PET-MAD relaxed them, and then, with every mass set to 25 u, melted the middle of the stack at 5000 K, held it at 3200 K for 4.5 ps, cooled it to 1400 K in 9 ps and then to 100 K, and relaxed it. r²SCAN at 500 eV (PAW, Γ point, dipole correction) then relaxed it for up to 12 steps, towards 0.12 eV/Å. Atoms tagged 0 stayed where the potentials put them, and those tagged 2 moved as one body. The undoped stacks' and crystalline oxides' values were calculated beforehand in the DFT code, with the same PAW files. A threshold shift is the vacuum step of a blank, which is the same stack with a layer of HfO₂, less this stack's.", "check_against_measurements": "This method missed its check: for six elements, differences between mean shifts were 0.32 V off, where 0.25 was allowed and predicting no change gives 0.44. That supports a large change's direction, and not its size. The other quantities are unchecked. Measured with Sr alone, in other stacks: the most negative of five caps of unknown dose (Kirsch et al., Applied Physics Letters, 2008), whose shifts were 0.25 to 0.6 V in size (Sivasubramani et al., VLSI Symposium 2007). No measured shift was compared for V.", "limits": "There is no silicon channel, gate metal or fixed charge, and the layer was put at the interface by hand. The potentials have no explicit long-range electrostatics. PET-MAD's energies favour large dipoles more than r²SCAN's do, so it probably exaggerates differences between layers. The slab's free faces can set its gap. The melt's height is fixed by an assumed volume for each oxide, which the added thickness mostly repeats.", "note": "This is one small glass. Its step scatters from glass to glass by 0.6 to 1.2 V, depending on the layer, so only the mean of many is a prediction. A state's shares are as the DFT code divides it among the atoms, and another division would give other shares.", "zero_of_the_shifts": "The blank only adds HfO₂ to HfO₂, which should shift nothing, yet its vacuum step lies 0.26 ± 0.05 V from that of the stack with no layer, for an unknown cause. So the zero of these shifts is unsure by about that much, and those from the blank were mostly more negative than the measured ones.", "threshold_shift_of_all_cells_V": {"mean": -0.378, "standard_error": 0.071, "cells": 126, "mean_from_the_stack_with_no_layer": -0.111}, "r2SCAN": {"vacuum_step_hafnia_less_silica_eV": -0.892, "slab_gap_eV": 1.758, "highest_filled_state_shares": {"O": 0.95, "Si": 0.0, "Hf": 0.05, "V": 0.0, "Sr": 0.0}, "lowest_empty_state_shares": {"O": 0.22, "Si": 0.0, "Hf": 0.01, "V": 0.76, "Sr": 0.0}, "threshold_shift_V": -1.111, "largest_force_left_eV_per_angstrom": 0.115, "dopants": {"Sr": {"effective_coordination_number": 5.37, "oxygen_bond_angstrom": 2.536, "share_of_its_oxygens_on_Si": 0.38, "share_of_its_oxygens_on_Hf": 0.54}, "V": {"effective_coordination_number": 4.14, "oxygen_bond_angstrom": 1.754, "share_of_its_oxygens_on_Si": 0.08, "share_of_its_oxygens_on_Hf": 0.67}}, "Si_O_Si_bridges": 44, "oxygens_on_one_Si": 8, "O_O_bonds": 0}, "structure_from_the_learned_potentials": {"cell_angstrom": [10.5, 10.5, 31.0], "elements": "O O Si O Si Si Si O O O O Si O O O O O O O Si O Si O Si O Si Si O O Si O Si O O O O O Si O O Si O Si Si O O Si O O O O Si Si O O O Si O Si O O O O O O O O Si O Si Si O Hf O O Hf O Hf O O Hf O Hf O O O O O Hf Hf O O Hf O O O O Hf O O Hf O O O O O O O Hf Hf O O O O Hf O Hf O Hf Hf O O Hf Hf Hf O O Hf O O Hf O Hf O O O O Hf O Hf O O O O O V O O O O O V O O V V O O O O Sr Sr O O V O V O O", "tags": "0111000110110110100101010110110110111100010001011111101100011000100111012211111112222121122112112121121111221221212222211222112122222111221121211111111111111111111111111", "positions_angstrom": [[1.367, 3.552, 9.485], [1.034, 3.875, 12.115], [8.691, 6.154, 10.778], [5.634, 3.322, 11.456], [2.68, 0.043, 7.69], [1.785, 3.06, 7.989], [7.221, 2.867, 6.374], [7.133, 1.187, 11.222], [6.195, 9.426, 11.883], [1.906, 1.447, 7.922], [2.412, 0.769, 13.626], [4.861, 8.716, 12.471], [5.672, 4.278, 9.077], [1.223, 9.931, 18.143], [6.902, 5.105, 13.23], [3.459, 10.0, 9.036], [4.88, 1.245, 12.728], [0.466, 3.497, 7.064], [2.461, 7.602, 9.016], [3.345, 1.804, 12.858], [6.526, 1.433, 5.973], [0.28, 7.608, 13.762], [8.234, 2.994, 7.726], [7.373, 10.116, 11.002], [9.153, 5.465, 6.996], [6.363, 6.282, 12.325], [9.068, 7.301, 16.136], [6.089, 9.77, 7.207], [8.873, 9.692, 11.425], [6.204, 2.041, 12.217], [8.081, 5.749, 9.315], [10.165, 8.778, 11.101], [10.184, 2.58, 17.015], [5.876, 3.805, 6.587], [3.432, 3.206, 13.686], [0.425, 8.68, 12.532], [5.424, 5.883, 11.101], [2.092, 3.518, 10.932], [10.291, 7.312, 8.309], [7.688, 7.738, 7.784], [4.943, 3.433, 7.898], [7.645, 6.474, 16.214], [8.811, 6.591, 8.117], [9.366, 3.856, 6.844], [3.839, 0.305, 6.542], [3.858, 8.46, 11.208], [5.399, 0.698, 6.939], [3.371, 4.494, 10.686], [9.064, 8.623, 17.062], [7.63, 6.993, 11.654], [0.423, 6.086, 13.235], [10.278, 4.693, 12.725], [7.667, 3.911, 14.009], [5.242, 8.067, 8.997], [9.235, 4.828, 11.481], [9.303, 4.054, 13.884], [3.756, 8.474, 9.568], [8.5, 3.417, 5.454], [6.584, 8.789, 8.374], [2.731, 2.095, 11.376], [9.882, 7.223, 10.747], [1.533, 9.385, 7.394], [3.312, 3.668, 7.687], [7.314, 9.8, 9.423], [5.813, 5.274, 17.572], [0.505, 9.265, 9.786], [5.182, 1.82, 8.129], [7.188, 4.968, 16.814], [7.169, 2.498, 13.428], [4.982, 4.457, 10.549], [1.046, 8.33, 8.572], [7.057, 4.074, 15.477], [8.478, 9.658, 24.011], [4.98, 0.594, 25.538], [8.486, 9.401, 21.88], [1.502, 10.288, 20.174], [0.873, 0.42, 15.808], [2.945, 7.342, 21.272], [8.424, 1.694, 21.701], [7.182, 6.853, 19.689], [10.137, 2.98, 21.419], [10.225, 5.526, 23.73], [1.473, 4.407, 24.015], [3.228, 0.27, 23.727], [3.226, 5.518, 23.72], [8.481, 4.269, 21.946], [10.228, 0.275, 23.719], [8.504, 6.756, 21.743], [0.111, 8.067, 18.274], [6.728, 6.994, 25.112], [1.476, 0.592, 25.54], [9.81, 6.634, 19.619], [2.474, 9.76, 14.87], [1.473, 3.034, 25.489], [2.958, 1.128, 20.661], [5.104, 7.031, 21.162], [4.972, 3.036, 25.493], [5.237, 5.736, 19.539], [3.225, 2.992, 23.533], [7.542, 1.99, 19.39], [6.852, 3.007, 21.384], [8.475, 5.846, 25.546], [4.194, 2.96, 16.5], [1.55, 3.669, 21.709], [1.325, 6.598, 22.044], [9.685, 4.202, 19.911], [10.226, 8.249, 23.532], [6.726, 8.247, 23.529], [6.777, 8.191, 21.363], [10.227, 6.996, 25.117], [4.977, 5.844, 25.534], [5.111, 9.475, 21.897], [10.228, 2.999, 23.532], [4.643, 7.5, 18.162], [3.228, 6.991, 25.108], [3.227, 8.243, 23.524], [10.228, 1.742, 25.113], [6.728, 0.275, 23.721], [6.728, 1.74, 25.117], [3.426, 2.999, 21.376], [1.34, 9.423, 21.948], [8.478, 0.592, 25.539], [1.477, 9.657, 24.011], [3.227, 1.741, 25.117], [10.36, 7.852, 21.47], [4.984, 4.208, 21.859], [8.476, 8.288, 25.485], [4.932, 0.124, 20.287], [4.976, 8.286, 25.482], [8.479, 3.034, 25.487], [4.976, 4.403, 24.014], [6.728, 5.522, 23.723], [8.477, 4.409, 24.017], [6.776, 9.779, 19.94], [6.886, 4.553, 20.084], [4.125, 5.497, 15.106], [1.479, 8.286, 25.483], [4.978, 9.657, 24.011], [5.276, 1.766, 21.31], [8.609, 0.284, 20.232], [1.479, 5.845, 25.541], [8.282, 4.179, 17.706], [6.722, 2.996, 23.536], [9.93, 9.258, 19.877], [3.967, 3.472, 19.299], [3.387, 4.042, 15.25], [3.461, 9.286, 19.646], [2.042, 7.398, 17.585], [1.457, 8.02, 19.982], [10.236, 6.466, 16.872], [4.112, 9.208, 13.808], [3.274, 8.45, 18.01], [9.378, 0.687, 18.16], [7.399, 1.775, 16.708], [8.363, 2.307, 17.818], [3.719, 2.329, 18.023], [3.602, 9.346, 16.541], [5.518, 7.353, 13.174], [3.254, 5.868, 19.979], [9.352, 7.645, 14.562], [0.735, 4.652, 18.02], [5.31, 7.425, 15.702], [0.117, 1.274, 20.434], [4.653, 0.991, 18.338], [0.486, 1.067, 17.289], [1.994, 1.967, 17.968], [8.444, 5.654, 20.363], [1.466, 8.104, 14.732], [1.887, 4.27, 15.835]]}, "structure_after_r2SCAN": {"cell_angstrom": [10.5, 10.5, 31.0], "elements": "O O Si O Si Si Si O O O O Si O O O O O O O Si O Si O Si O Si Si O O Si O Si O O O O O Si O O Si O Si Si O O Si O O O O Si Si O O O Si O Si O O O O O O O O Si O Si Si O Hf O O Hf O Hf O O Hf O Hf O O O O O Hf Hf O O Hf O O O O Hf O O Hf O O O O O O O Hf Hf O O O O Hf O Hf O Hf Hf O O Hf Hf Hf O O Hf O O Hf O Hf O O O O Hf O Hf O O O O O V O O O O O V O O V V O O O O Sr Sr O O V O V O O", "tags": "0111000110110110100101010110110110111100010001011111101100011000100111012211111112222121122112112121121111221221212222211222112122222111221121211111111111111111111111111", "positions_angstrom": [[1.367, 3.552, 9.485], [1.094, 3.937, 12.118], [8.713, 6.137, 10.78], [5.755, 3.304, 11.433], [2.68, 0.043, 7.69], [1.785, 3.06, 7.989], [7.221, 2.867, 6.374], [7.235, 1.17, 11.278], [6.23, 9.389, 11.846], [1.906, 1.447, 7.922], [2.579, 0.857, 13.835], [4.907, 8.694, 12.454], [5.672, 4.278, 9.077], [1.663, 9.865, 18.254], [6.941, 5.128, 13.366], [3.459, 10.0, 9.036], [4.95, 1.238, 12.697], [0.466, 3.497, 7.064], [2.461, 7.602, 9.016], [3.444, 1.84, 12.93], [6.526, 1.433, 5.973], [0.399, 7.653, 13.798], [8.234, 2.994, 7.726], [7.41, 10.1, 11.003], [9.153, 5.465, 6.996], [6.396, 6.248, 12.386], [9.373, 7.321, 16.284], [6.089, 9.77, 7.207], [8.893, 9.644, 11.429], [6.286, 2.036, 12.242], [8.081, 5.749, 9.315], [10.193, 8.754, 11.11], [10.602, 2.546, 17.195], [5.876, 3.805, 6.587], [3.676, 3.266, 13.696], [0.468, 8.677, 12.527], [5.455, 5.831, 11.17], [2.115, 3.496, 10.94], [10.291, 7.312, 8.309], [7.688, 7.738, 7.784], [4.943, 3.433, 7.898], [7.978, 6.441, 16.351], [8.811, 6.591, 8.117], [9.366, 3.856, 6.844], [3.839, 0.305, 6.542], [3.874, 8.441, 11.208], [5.399, 0.698, 6.939], [3.424, 4.422, 10.677], [9.394, 8.591, 17.282], [7.661, 6.943, 11.693], [0.434, 6.122, 13.266], [10.325, 4.725, 12.729], [7.756, 3.912, 14.076], [5.242, 8.067, 8.997], [9.273, 4.819, 11.484], [9.38, 4.045, 13.881], [3.756, 8.474, 9.568], [8.5, 3.417, 5.454], [6.584, 8.789, 8.374], [2.724, 2.084, 11.476], [9.904, 7.204, 10.742], [1.533, 9.385, 7.394], [3.312, 3.668, 7.687], [7.314, 9.8, 9.423], [6.205, 5.215, 17.763], [0.505, 9.265, 9.786], [5.182, 1.82, 8.129], [7.54, 4.928, 16.937], [7.197, 2.526, 13.483], [5.03, 4.421, 10.566], [1.046, 8.33, 8.572], [7.299, 4.055, 15.598], [9.004, 9.621, 24.136], [5.506, 0.557, 25.663], [8.994, 9.369, 22.006], [2.007, 10.256, 20.285], [1.104, 0.324, 15.956], [3.445, 7.34, 21.422], [8.945, 1.674, 21.835], [7.672, 6.831, 19.839], [10.658, 2.952, 21.532], [10.751, 5.489, 23.854], [1.999, 4.37, 24.14], [3.754, 0.233, 23.851], [3.752, 5.481, 23.845], [8.998, 4.256, 22.058], [10.754, 0.238, 23.843], [9.008, 6.723, 21.886], [0.509, 8.029, 18.394], [7.254, 6.957, 25.236], [2.002, 0.555, 25.664], [10.304, 6.604, 19.75], [2.699, 9.749, 14.969], [1.999, 2.997, 25.614], [3.454, 1.106, 20.798], [5.598, 7.026, 21.315], [5.498, 2.999, 25.618], [5.712, 5.701, 19.728], [3.751, 2.955, 23.658], [7.997, 1.965, 19.522], [7.352, 2.968, 21.516], [9.001, 5.809, 25.67], [4.489, 2.941, 16.569], [2.054, 3.633, 21.842], [1.831, 6.574, 22.166], [10.153, 4.156, 20.013], [10.752, 8.212, 23.657], [7.252, 8.21, 23.653], [7.277, 8.173, 21.488], [10.753, 6.959, 25.242], [5.503, 5.808, 25.659], [5.611, 9.464, 22.006], [10.754, 2.962, 23.656], [4.974, 7.453, 18.256], [3.754, 6.954, 25.232], [3.753, 8.206, 23.649], [10.754, 1.705, 25.238], [7.254, 0.238, 23.846], [7.254, 1.703, 25.241], [3.928, 2.967, 21.496], [1.89, 9.367, 22.053], [9.004, 0.556, 25.664], [2.003, 9.62, 24.135], [3.753, 1.704, 25.242], [10.869, 7.816, 21.594], [5.506, 4.176, 21.962], [9.002, 8.251, 25.609], [5.428, 0.098, 20.391], [5.502, 8.249, 25.607], [9.005, 2.997, 25.611], [5.502, 4.366, 24.139], [7.254, 5.485, 23.848], [9.003, 4.372, 24.141], [7.278, 9.753, 20.063], [7.394, 4.521, 20.214], [4.376, 5.485, 15.268], [2.005, 8.249, 25.608], [5.504, 9.62, 24.135], [5.782, 1.74, 21.409], [9.103, 0.256, 20.385], [2.005, 5.808, 25.665], [8.684, 4.137, 17.763], [7.248, 2.959, 23.66], [10.437, 9.24, 20.03], [4.391, 3.424, 19.399], [3.663, 4.009, 15.32], [3.945, 9.31, 19.708], [2.389, 7.302, 17.674], [1.978, 7.994, 20.062], [10.585, 6.473, 16.916], [4.222, 9.264, 13.781], [3.602, 8.394, 18.118], [9.797, 0.626, 18.298], [7.82, 1.725, 16.84], [8.79, 2.272, 17.942], [4.135, 2.289, 18.129], [3.89, 9.248, 16.594], [5.546, 7.344, 13.195], [3.753, 5.818, 20.181], [9.55, 7.76, 14.712], [1.086, 4.662, 18.061], [5.628, 7.401, 15.79], [0.619, 1.258, 20.53], [5.121, 0.984, 18.421], [0.866, 0.999, 17.45], [2.423, 1.853, 18.087], [8.928, 5.6, 20.519], [1.661, 8.131, 14.681], [2.151, 4.188, 15.872]]}, "run_times": ["melt and quench of 2 cells with the learned potential PET-MAD, 64 runs (169 atoms): 2,301 to 7,429 s each on 4 vCPUs (AMD EPYC, Intel Xeon).", "r²SCAN relaxation, 128 runs (169 atoms): 111 to 795 s each on 16 vCPUs (AMD EPYC, Intel Xeon).", "HSE06 single point, 4 runs (169 atoms): 723 to 1,147 s each on 16 vCPUs (AMD EPYC, Intel Xeon)."]}